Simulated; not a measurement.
{"formula": "Cs2Au2Hg", "space_group": "C2/c", "property": "Mössbauer parameters", "of": {"nucleus": "197Au"}, "method": {"name": "r²SCAN", "program": "dft", "known_error": "Those of linear gold(I) were 11 to 38% too small, and those of square-planar gold(III) up to 1.9 mm/s off, most of all where the measured one is near zero."}, "notes": ["Spin–orbit coupling is left out, which can move the gradients at and beside Au and Hg. In our tests it moved some heavy elements' by next to nothing, and Bi's in Bi₂Se₃ by over half.", "The line was fitted to shifts from −1.47 to +2.45 mm/s, so one outside that range may be further off.", "The remaining notes are on the crystal's structure and ground state.", "In an intermetallic compound, boride, carbide or silicide of a transition metal, the gap in r²SCAN can be too wide as well as too narrow."], "values": {"sites": {"Au": {"isomer_shift_mm_per_s": null, "quadrupole_splitting_mm_per_s": -2.53, "Vzz_1e21_V_per_m2": -23.0, "asymmetry": 0.47, "Vzz_axis": "towards a neighbouring Au"}}}, "structure": {"cell": {"a": 12.162, "b": 6.654, "c": 9.507, "beta": 108.49}, "sites": [["Cs", "8f", 0.1467, 0.1443, 0.14], ["Au", "8f", 0.1447, 0.3613, 0.478], ["Hg", "4e", 0, 0.6396, 0.25]], "relaxed_in": "r²SCAN", "starting_structure": "a calculated one from the Alexandria database"}, "ground_state": {"method": "r²SCAN", "program": "dft", "energy_above_hull_meV_per_atom": 23, "magnetic_order": "none"}, "notes_on_the_results": {"notes": ["The parameters are for atoms at rest. Velocities are for the γ ray of 77.3 keV. The splitting has the sign of eQVzz, for the ground level's tabulated quadrupole moment Q of +547 mb (Stone, IAEA, INDC(NDS)-0833, 2021).", "At Au the isomer shift comes out as +7.02 mm/s.", "By Löwdin's projections in the DFT code, Au's d orbitals hold 9.81 electrons, and dxy + dx²−y² − (dxz + dyz)/2 − dz² is 0.00, with z along the axis of Vzz. These counts move charge from anions to cations, so they compare only between sites with like neighbours, and to about 0.03 electron. A positive imbalance makes Vzz more positive, but uneven p orbitals, which aren't counted, often outweigh it.", "The isomer shift is against a source in Pt, from the density at the nucleus by a straight line that is fitted to the measured shifts of 12 sites. It misses those by nearly a fifth of their range, so the shift isn't given as a value."]}, "run_times": {"this_property": ["r²SCAN single point with electric field gradients (10 atoms, 108 k-points): 29 s on 4 vCPUs (Intel Xeon).", "r²SCAN single point (10 atoms, 108 k-points): 64 s on 4 vCPUs (Intel Xeon).", "Together these used 6.2 vCPU-minutes."]}}